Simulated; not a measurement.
{"formula": "ZrZn2Ge", "space_group": "I4/mmm", "property": "orbital make-up of the electronic states", "method": {"name": "r²SCAN, with Löwdin's projections of the states", "program": "our DFT code", "known_error": "In our tests on 61 crystals, our DFT code and VASP agreed within 0.05 eV on a centre and 1 point on a share nine times in ten, but another choice of orbitals often changes a share by 10 to 60% of itself, and typically moves a centre by 0.1 eV, or by 0.3 for an early metal's d and 0.7 for a metal's p."}, "notes": ["Our DFT code projects the states on free atoms' orbitals, made orthogonal by Löwdin's method, and our own script averages over energy, so counts and shares are approximate.", "A shell's centre is the mean energy of the middle 80% of its filled states, over all its element's atoms, and its marks are the means around their 10% and 90% points. Its count includes its share of the bonds, so a formally empty shell has one too.", "In our tests against measurement (in arXiv:1505.05245 and arXiv:2007.11150), r²SCAN put the d states of Zn and Cd 1.6 to 3.2 eV too high.", "Energies are from the Fermi level, and states are counted down to −17 eV. A shell may have gaps between its marks, so its centre is a mean and needn't be a level. Weight in a distant band can pull a mark far out, and the centre too.", "Densities of states are of both spins, and are converged to about 5%, except beside narrow peaks and in dips. Those at the Fermi level are averaged over about 0.1 eV, so beside a steep edge they take in its tail.", "The rest of the states lies in shells that aren't named, such as most elements' outer s, or in no orbital, as between the atoms. Most metals' empty p shells aren't projected on, so their neighbours' counts and shares take in part of that weight."], "caution": "The crystal's structure or ground state is in some doubt; see the notes after the results.", "structure": {"cell": {"a": 3.941, "c": 17.214}, "sites": [["Zr", "4e", 0, 0, 0.126], ["Zn", "4c", 0, 0.5, 0], ["Zn", "4e", 0, 0, 0.4001], ["Ge", "4d", 0, 0.5, 0.25]], "relaxed_in": "r²SCAN", "starting_structure": "a calculated one from the Alexandria database"}, "values": {"filled_shells": {"Zr 4d": {"electrons_per_atom": 3.7, "centre_eV": -1.9, "lower_mark_eV": -6.3, "upper_mark_eV": -0.4}, "Zn 3d": {"electrons_per_atom": 9.9, "centre_eV": -7.43, "lower_mark_eV": -8.0, "upper_mark_eV": -6.9}, "Ge 4s": {"electrons_per_atom": 1.4, "centre_eV": -8.41, "lower_mark_eV": -11.2, "upper_mark_eV": -4.0}, "Ge 4p": {"electrons_per_atom": 2.8, "centre_eV": -3.16, "lower_mark_eV": -8.0, "upper_mark_eV": -1.0}}, "states_at_the_fermi_level_per_eV_per_atom": 0.33, "mean_states_per_eV_per_atom_in_ranges_from_the_fermi_level": {"−1.5 to 0 eV": 0.53, "−0.3 to 0 eV": 0.33, "0 to 0.3 eV": 0.33, "0 to 1.5 eV": 0.32}, "shares_at_the_fermi_level_percent": {"Zr 4d": 62, "Ge 4p": 9, "Zn 3d": 1, "Ge 4s": 1, "the rest": 27}, "states_at_the_fermi_level_per_eV_per_atom_of_its_element": {"Zr 4d": 0.82, "Zn 3d": 0.008, "Ge 4s": 0.016, "Ge 4p": 0.12}}, "ground_state": {"method": "r²SCAN", "program": "our DFT code", "energy_above_hull_meV_per_atom": 103, "magnetic_order": "none"}, "notes_on_the_results": {"notes": ["Within 1.5 eV of the Fermi level the density of states, per eV and atom and averaged over about 0.1 eV, is highest (0.69) at −1.00 eV. Within 1.5 eV of the Fermi level it is lowest (0.23) at +1.35 eV.", "The remaining notes are on the crystal's structure and ground state.", "Another structure of this formula, one from Alexandria in space group P4/mmm, lies 62 meV per atom below the crystal."]}, "run_times": {"this_property": ["Our DFT code, r²SCAN single point with density of states (8 atoms, 9×9×9 k-mesh, 17×17×17 k-mesh for the density of states): 29 s on 16 vCPUs (Intel Xeon)."]}}